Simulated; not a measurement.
{"formula": "VW", "space_group": "P4/nmm", "property": "Bader charges", "method": {"name": "r²SCAN, with Bader's analysis of the density", "program": "our DFT code", "known_error": "In our tests on over 100 crystals, our DFT code's and VASP's mean charges of an element differed by 0.01 e in the median, and by about 0.3 e at most, in perchlorates, where our DFT code's match a calculation with all the electrons."}, "notes": ["A Bader charge is not an oxidation state: in a salt it's usually smaller, and in an alloy it also counts how the atoms share the space.", "Our own script averages the atoms' charges, and gives any maximum of the density on a bond between two like atoms of a non-metal or metalloid to those atoms.", "Electrons between the atoms, as in an electride, count as an atom's unless the density has a maximum there.", "The values leave out spin–orbit coupling."], "caution": "The crystal's structure or ground state is in some doubt; see the notes after the results.", "values": {"mean_charges_e": {"V": 0.52, "W": -0.52}, "mean_basin_volumes_Å3": {"V": 11.4, "W": 17.6}}, "structure": {"origin_choice": 2, "cell": {"a": 3.083, "c": 6.12}, "sites": [["V", "2c", 0.25, 0.25, 0.1208], ["W", "2c", 0.25, 0.25, 0.6308]], "relaxed_in": "r²SCAN", "starting_structure": "a calculated one from the Alexandria database"}, "ground_state": {"method": "r²SCAN", "program": "our DFT code", "energy_above_hull_meV_per_atom": 19, "magnetic_order": "none"}, "notes_on_the_results": {"notes": ["The remaining notes are on the crystal's structure and ground state.", "Another structure of this formula, one from OQMD in space group Imma, lies 19 meV per atom below the crystal."]}, "run_times": {"this_property": ["Our DFT code, r²SCAN single point with Bader charges (4 atoms, 3,584 k-points): 28 s on 4 vCPUs (Intel Xeon)."]}}